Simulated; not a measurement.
{"formula": "K2NaHTe", "space_group": "P4/mmm", "property": "Bader charges", "method": {"name": "r²SCAN+rVV10, with Bader's analysis of the density", "program": "our DFT code", "known_error": "In our tests on over 100 crystals, our DFT code's and VASP's mean charges of an element differed by 0.01 e in the median, and by about 0.3 e at most, in perchlorates, where our DFT code's match a calculation with all the electrons."}, "notes": ["A Bader charge is not an oxidation state: in a salt it's usually smaller, and in an alloy it also counts how the atoms share the space.", "Our own script averages the atoms' charges, and gives any maximum of the density on a bond between two like atoms of a non-metal or metalloid to those atoms.", "The values leave out spin–orbit coupling.", "The remaining notes are on the crystal's structure and ground state.", "The gap in r²SCAN+rVV10 is typically 20 to 30% too narrow, by our tests.", "With spin–orbit coupling a gap in r²SCAN+rVV10 is usually too narrow, so it needn't be nearer the real one than the gap without."], "structure": {"cell": {"a": 5.225, "c": 4.961}, "sites": [["K", "2e", 0, 0.5, 0.5], ["Na", "1a", 0, 0, 0], ["H", "1b", 0, 0, 0.5], ["Te", "1c", 0.5, 0.5, 0]], "relaxed_in": "r²SCAN+rVV10", "starting_structure": "a calculated one from the Alexandria database"}, "values": {"mean_charges_e": {"K": 0.75, "Na": 0.84, "H": -0.78, "Te": -1.56}, "mean_basin_volumes_Å3": {"K": 21.6, "Na": 11.9, "H": 16.7, "Te": 63.6}}, "ground_state": {"method": "r²SCAN+rVV10", "program": "our DFT code", "energy_above_hull_meV_per_atom": 46, "magnetic_order": "none"}, "run_times": {"this_property": ["Our DFT code, r²SCAN+rVV10 single point with Bader charges (5 atoms, 250 k-points): 11 s on 4 vCPUs (Intel Xeon)."]}}